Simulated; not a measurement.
{"formula": "CaPt2Al2", "space_group": "P4/nmm", "property": "optical response and colour of a metal", "method": {"name": "r²SCAN", "program": "dft", "known_error": "In our tests on 21 metals, its reflectance near 633 nm missed the measured one by 4 percentage points in the median, but by 19 to 28 in copper, TiN and AuAl₂, and in an earlier test by 38 in VN."}, "notes": ["The spectrum is that of independent particles, without local fields or spin–orbit coupling. The free electrons' damping isn't calculated, but taken as 0.1 eV. The transitions between bands are smeared by 0.1 eV, and their lifetimes, which would smooth peaks and dips, are left out.", "A reflectance is a flat surface's at normal incidence, and the colour is that of its mirror reflection in daylight. They and ε are means over polarisations. The film is free-standing and has that mean ε, and the sunlight is AM1.5G. The sphere is far smaller than the wavelength, and a value for a range is a mean over photon energy.", "The lowest plasmon is taken as the first energy at which ε₁ rises through zero with an ε₂ under 2, or under 5 if that zero is sharp. The strongest peak of energy loss can lie far higher. Over 8 eV ε₁ often grazes zero, so the plasmon can be many eV wide, and another zero could have counted. Its energy hasn't been tested against measurement."], "caution": "The crystal's structure or ground state is in some doubt; see the notes after the results.", "structure": {"origin_choice": 2, "cell": {"a": 4.157, "c": 10.691}, "sites": [["Ca", "2c", 0.25, 0.25, 0.2504], ["Pt", "2a", 0.75, 0.25, 0], ["Pt", "2c", 0.25, 0.25, 0.6353], ["Al", "2b", 0.75, 0.25, 0.5], ["Al", "2c", 0.25, 0.25, 0.8694]], "relaxed_in": "r²SCAN", "starting_structure": "a calculated one from the Alexandria database"}, "values": {"unscreened_plasma_energy_of_free_electrons_eV": 4.1, "least_unscreened_plasma_energy_over_polarisations_eV": 3.34, "polarisation_of_plasmon_and_onset": "across c", "lowest_plasmon_eV": 14.33, "interband_onset_eV": null, "reflectance_percent": {"450 nm": 58, "550 nm": 68, "633 nm": 72, "650 nm": 71}, "permittivity_at_633_nm": {"ε1": -14, "ε2": 15}, "interband_ε2": {"0.5 eV": 91, "0.75 eV": 67, "1 eV": 53, "1.25 eV": 35, "1.5 eV": 29, "2 eV": 14, "3 eV": 6.6, "5 eV": 6.4}, "plasmonic_quality_−ε1/ε2_at_633_nm": 0.96, "colour_CIELAB": {"L*": 86, "a*": 0, "b*": 9, "C*": 9}, "sunlight_absorbed_by_an_opaque_piece_percent": 31, "daylight_through_a_10_nm_film_percent": 34, "width_of_hyperbolic_range_eV": 0.0, "absorption_of_a_small_sphere_in_water_um2_per_um3": {"400 to 700 nm": 28, "700 to 1350 nm": 3.7}, "mean_interband_ε2_from_800_to_2500_nm": 53}, "ground_state": {"method": "r²SCAN", "program": "dft", "energy_above_hull_meV_per_atom": 6, "magnetic_order": "none"}, "notes_on_the_results": {"notes": ["The free electrons' plasma energy is 4.10 eV (4.4 across c and 3.3 along c). The plasmon is given for light polarised across c, where the crystal conducts best. That polarisation's ε₁ first rises through zero at 7.39 eV, but with an ε₂ of 2.7 that is too damped to count as a plasmon. With such a loss a zero counts only if its width is under a fifth of its energy, and this one's width is 1.54 eV. The lowest zero that is sharp, or has little loss, is the plasmon at 14.33 eV. By axis, the lowest plasmons are: none under 8 eV (a zero at 7.39 eV is too damped) across c and 3.37 eV (a zero at 0.39 eV is too damped) along c.", "For light polarised across c, the ε₂ of the transitions between bands is already over 1 at 0.3 eV, the lowest energy that is looked at, so no onset is given. A clear window, in which it stays under 1 just above the plasmon, is looked for only where the plasmon lies under 5 eV.", "At 633 nm, by axis, ε is −12 + 16i across c and −19 + 12i along c. Depending on the polarisation, it reflects 68% across c and 80% along c, a contrast of 12 points.", "Between 0.5 and 5 eV, a small sphere of it in water absorbs with its most prominent peak at 3.05 eV, where its cross-section for each volume is 62 μm² per μm³ and ε is −3.1 + 2.9i. The sphere's plasmon needs ε₁ near −3.5 and a small ε₂.", "From 3.37 eV to 5.07 eV, ε₁ is negative for one polarisation and positive for another, and that is the widest of several such stretches. But to count as hyperbolic it has to be larger in size than ε₂ in both, and no such range is 0.05 eV wide. Within that stretch it comes nearest at 3.45 eV, where ε is −2.2 + 6.8i across c and 0.93 + 2.7i along c.", "The remaining notes are on the crystal's structure and ground state.", "The crystal lies 6 meV per atom above another structure of this formula, one from OQMD in space group I4/mmm."]}, "run_times": {"this_property": ["r²SCAN single point with independent-particle optics (10 atoms, 324 k-points, 162-point k-mesh for the optics, 141 bands, k·p interpolation between the k-points): 85 s on 4 vCPUs (AMD EPYC)."]}}